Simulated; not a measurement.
{"series": "on Si(100)-(2×1), with one H on each dimer atom: MMe₃ binds at Si–H and loses Me as CH₄", "what_changes": "the central atom M", "about": "These values are gathered from the members' own records, and the series may have further members that aren't given here. A pair of members is compared in the methods that have both. The methods disagree on it if two put it in opposite orders, each by more than any stated margin, and it's otherwise too close to tell if one is within that margin. Signs are counted likewise. A percentage is null where the mean size is within the margin. Agreement between methods doesn't show that they're right.", "quantities": [{"quantity": "the barrier from the lowest earlier minimum on the surface to the saddle, in eV", "methods_and_checks": ["Plane-wave PAW DFT on slabs in the DFT code, with no zero-point terms. A learned potential proposed the structures, r²SCAN+rVV10 converged them, and any other method is a single point on those. This sort of step hasn't been checked against measurements. Where 17 of our saddles' energies from the gas were set against experiments, mostly for small molecules on silicon and metals, r²SCAN+rVV10 was off by 0.38 eV on average (70% of their mean size), and too low in 16. On the same structures the error was 0.30 eV (55%) in rev-vdW-DF2, 0.28 eV (51%) in RPBE. RPBE has no dispersion term, so can put a state that dispersion binds, as it does a large adsorbed molecule, far too high. The methods' agreement is therefore also counted without it. A value “on a cluster” is a hybrid's on the slab, corrected to the named method on a cluster that is cut from it, and so isn't independent of that hybrid's."], "members": [{"member": "Al (monomer)", "r²SCAN+rVV10": 0.9, "CCSD(T) on a cluster": 1.21, "HSE06-D3(BJ)": 0.93, "rev-vdW-DF2": 0.9, "RPBE": 0.99, "ωB97M-V": 1.25}, {"member": "Ga", "r²SCAN+rVV10": 1.04, "CCSD(T) on a cluster": 1.31, "HSE06-D3(BJ)": 1.08, "rev-vdW-DF2": 1.02, "RPBE": 1.17, "ωB97M-V": 1.37}, {"member": "In", "r²SCAN+rVV10": 1.02, "CCSD(T) on a cluster": 1.32, "HSE06-D3(BJ)": 1.07, "rev-vdW-DF2": 1.0, "RPBE": 1.16, "ωB97M-V": 1.37}], "agreement": {"margin": 0.03, "all methods but CCSD(T) on a cluster and RPBE": {"on_each_member's_sign": {"agree": 3, "disagree": 0}, "on_each_pair's_order": {"agree": 2, "disagree": 0, "too_close_to_tell": 1}}, "all methods": {"on_each_member's_sign": {"agree": 3, "disagree": 0}, "on_each_pair's_order": {"agree": 2, "disagree": 0, "too_close_to_tell": 1}}, "HSE06-D3(BJ) against r²SCAN+rVV10": {"on_each_member's_sign": {"agree": 3, "disagree": 0}, "on_each_pair's_order": {"agree": 2, "disagree": 0, "too_close_to_tell": 1}, "mean_difference": 0.04, "mean_absolute_difference_as_percent_of_the_mean_size": 4.1, "mean_absolute_difference_in_changes_between_members_as_percent_of_their_mean_size": 14.3}, "rev-vdW-DF2 against r²SCAN+rVV10": {"on_each_member's_sign": {"agree": 3, "disagree": 0}, "on_each_pair's_order": {"agree": 2, "disagree": 0, "too_close_to_tell": 1}, "mean_difference": -0.0133, "mean_absolute_difference_as_percent_of_the_mean_size": 1.4, "mean_absolute_difference_in_changes_between_members_as_percent_of_their_mean_size": 14.3}, "ωB97M-V against r²SCAN+rVV10": {"on_each_member's_sign": {"agree": 3, "disagree": 0}, "on_each_pair's_order": {"agree": 2, "disagree": 0, "too_close_to_tell": 1}, "mean_difference": 0.343, "mean_absolute_difference_as_percent_of_the_mean_size": 34.8, "mean_absolute_difference_in_changes_between_members_as_percent_of_their_mean_size": 14.3}, "CCSD(T) on a cluster against r²SCAN+rVV10": {"on_each_member's_sign": {"agree": 3, "disagree": 0}, "on_each_pair's_order": {"agree": 2, "disagree": 0, "too_close_to_tell": 1}, "mean_difference": 0.293, "mean_absolute_difference_as_percent_of_the_mean_size": 29.7, "mean_absolute_difference_in_changes_between_members_as_percent_of_their_mean_size": 28.6}, "RPBE against r²SCAN+rVV10": {"on_each_member's_sign": {"agree": 3, "disagree": 0}, "on_each_pair's_order": {"agree": 2, "disagree": 0, "too_close_to_tell": 1}, "mean_difference": 0.12, "mean_absolute_difference_as_percent_of_the_mean_size": 12.2, "mean_absolute_difference_in_changes_between_members_as_percent_of_their_mean_size": 35.7}}}, {"quantity": "the largest rise on the whole way from the reactants to the products, any desorption included, in eV", "methods_and_checks": ["Plane-wave PAW DFT on slabs in the DFT code, with no zero-point terms. A learned potential proposed the structures, r²SCAN+rVV10 converged them, and any other method is a single point on those. This sort of step hasn't been checked against measurements. Where 17 of our saddles' energies from the gas were set against experiments, mostly for small molecules on silicon and metals, r²SCAN+rVV10 was off by 0.38 eV on average (70% of their mean size), and too low in 16. On the same structures the error was 0.30 eV (55%) in rev-vdW-DF2, 0.28 eV (51%) in RPBE. RPBE has no dispersion term, so can put a state that dispersion binds, as it does a large adsorbed molecule, far too high. The methods' agreement is therefore also counted without it. A value “on a cluster” is a hybrid's on the slab, corrected to the named method on a cluster that is cut from it, and so isn't independent of that hybrid's."], "members": [{"member": "Al (monomer)", "r²SCAN+rVV10": 0.9, "CCSD(T) on a cluster": 1.21, "HSE06-D3(BJ)": 0.93, "rev-vdW-DF2": 0.9, "RPBE": 1.22, "ωB97M-V": 1.25}, {"member": "Ga", "r²SCAN+rVV10": 1.04, "CCSD(T) on a cluster": 1.31, "HSE06-D3(BJ)": 1.08, "rev-vdW-DF2": 1.02, "RPBE": 1.45, "ωB97M-V": 1.37}, {"member": "In", "r²SCAN+rVV10": 1.02, "CCSD(T) on a cluster": 1.32, "HSE06-D3(BJ)": 1.07, "rev-vdW-DF2": 1.0, "RPBE": 1.43, "ωB97M-V": 1.37}], "agreement": {"margin": 0.03, "all methods but CCSD(T) on a cluster and RPBE": {"on_each_member's_sign": {"agree": 3, "disagree": 0}, "on_each_pair's_order": {"agree": 2, "disagree": 0, "too_close_to_tell": 1}}, "all methods": {"on_each_member's_sign": {"agree": 3, "disagree": 0}, "on_each_pair's_order": {"agree": 2, "disagree": 0, "too_close_to_tell": 1}}, "HSE06-D3(BJ) against r²SCAN+rVV10": {"on_each_member's_sign": {"agree": 3, "disagree": 0}, "on_each_pair's_order": {"agree": 2, "disagree": 0, "too_close_to_tell": 1}, "mean_difference": 0.04, "mean_absolute_difference_as_percent_of_the_mean_size": 4.1, "mean_absolute_difference_in_changes_between_members_as_percent_of_their_mean_size": 14.3}, "rev-vdW-DF2 against r²SCAN+rVV10": {"on_each_member's_sign": {"agree": 3, "disagree": 0}, "on_each_pair's_order": {"agree": 2, "disagree": 0, "too_close_to_tell": 1}, "mean_difference": -0.0133, "mean_absolute_difference_as_percent_of_the_mean_size": 1.4, "mean_absolute_difference_in_changes_between_members_as_percent_of_their_mean_size": 14.3}, "ωB97M-V against r²SCAN+rVV10": {"on_each_member's_sign": {"agree": 3, "disagree": 0}, "on_each_pair's_order": {"agree": 2, "disagree": 0, "too_close_to_tell": 1}, "mean_difference": 0.343, "mean_absolute_difference_as_percent_of_the_mean_size": 34.8, "mean_absolute_difference_in_changes_between_members_as_percent_of_their_mean_size": 14.3}, "CCSD(T) on a cluster against r²SCAN+rVV10": {"on_each_member's_sign": {"agree": 3, "disagree": 0}, "on_each_pair's_order": {"agree": 2, "disagree": 0, "too_close_to_tell": 1}, "mean_difference": 0.293, "mean_absolute_difference_as_percent_of_the_mean_size": 29.7, "mean_absolute_difference_in_changes_between_members_as_percent_of_their_mean_size": 28.6}, "RPBE against r²SCAN+rVV10": {"on_each_member's_sign": {"agree": 3, "disagree": 0}, "on_each_pair's_order": {"agree": 2, "disagree": 0, "too_close_to_tell": 1}, "mean_difference": 0.38, "mean_absolute_difference_as_percent_of_the_mean_size": 38.5, "mean_absolute_difference_in_changes_between_members_as_percent_of_their_mean_size": 64.3}}}, {"quantity": "the saddle's energy from the gas, in eV", "methods_and_checks": ["Plane-wave PAW DFT on slabs in the DFT code, with no zero-point terms. A learned potential proposed the structures, r²SCAN+rVV10 converged them, and any other method is a single point on those. This sort of step hasn't been checked against measurements. Where 17 of our saddles' energies from the gas were set against experiments, mostly for small molecules on silicon and metals, r²SCAN+rVV10 was off by 0.38 eV on average (70% of their mean size), and too low in 16. On the same structures the error was 0.30 eV (55%) in rev-vdW-DF2, 0.28 eV (51%) in RPBE. RPBE has no dispersion term, so can put a state that dispersion binds, as it does a large adsorbed molecule, far too high. The methods' agreement is therefore also counted without it. A value “on a cluster” is a hybrid's on the slab, corrected to the named method on a cluster that is cut from it, and so isn't independent of that hybrid's."], "members": [{"member": "Al (monomer)", "r²SCAN+rVV10": 0.41, "CCSD(T) on a cluster": 0.68, "HSE06-D3(BJ)": 0.33, "rev-vdW-DF2": 0.43, "RPBE": 1.22, "ωB97M-V": 0.71}, {"member": "Ga", "r²SCAN+rVV10": 0.6, "CCSD(T) on a cluster": 0.82, "HSE06-D3(BJ)": 0.53, "rev-vdW-DF2": 0.61, "RPBE": 1.45, "ωB97M-V": 0.89}, {"member": "In", "r²SCAN+rVV10": 0.54, "CCSD(T) on a cluster": 0.78, "HSE06-D3(BJ)": 0.48, "rev-vdW-DF2": 0.56, "RPBE": 1.43, "ωB97M-V": 0.84}], "agreement": {"margin": 0.03, "all methods but CCSD(T) on a cluster and RPBE": {"on_each_member's_sign": {"agree": 3, "disagree": 0}, "on_each_pair's_order": {"agree": 3, "disagree": 0}}, "all methods": {"on_each_member's_sign": {"agree": 3, "disagree": 0}, "on_each_pair's_order": {"agree": 2, "disagree": 0, "too_close_to_tell": 1}}, "HSE06-D3(BJ) against r²SCAN+rVV10": {"on_each_member's_sign": {"agree": 3, "disagree": 0}, "on_each_pair's_order": {"agree": 3, "disagree": 0}, "mean_difference": -0.07, "mean_absolute_difference_as_percent_of_the_mean_size": 13.5, "mean_absolute_difference_in_changes_between_members_as_percent_of_their_mean_size": 10.5}, "rev-vdW-DF2 against r²SCAN+rVV10": {"on_each_member's_sign": {"agree": 3, "disagree": 0}, "on_each_pair's_order": {"agree": 3, "disagree": 0}, "mean_difference": 0.0167, "mean_absolute_difference_as_percent_of_the_mean_size": 3.2, "mean_absolute_difference_in_changes_between_members_as_percent_of_their_mean_size": 5.3}, "ωB97M-V against r²SCAN+rVV10": {"on_each_member's_sign": {"agree": 3, "disagree": 0}, "on_each_pair's_order": {"agree": 3, "disagree": 0}, "mean_difference": 0.297, "mean_absolute_difference_as_percent_of_the_mean_size": 57.4, "mean_absolute_difference_in_changes_between_members_as_percent_of_their_mean_size": 5.3}, "CCSD(T) on a cluster against r²SCAN+rVV10": {"on_each_member's_sign": {"agree": 3, "disagree": 0}, "on_each_pair's_order": {"agree": 3, "disagree": 0}, "mean_difference": 0.243, "mean_absolute_difference_as_percent_of_the_mean_size": 47.1, "mean_absolute_difference_in_changes_between_members_as_percent_of_their_mean_size": 26.3}, "RPBE against r²SCAN+rVV10": {"on_each_member's_sign": {"agree": 3, "disagree": 0}, "on_each_pair's_order": {"agree": 2, "disagree": 0, "too_close_to_tell": 1}, "mean_difference": 0.85, "mean_absolute_difference_as_percent_of_the_mean_size": 164.5, "mean_absolute_difference_in_changes_between_members_as_percent_of_their_mean_size": 42.1}}}, {"quantity": "the adsorption energy, in eV", "methods_and_checks": ["Plane-wave PAW DFT on slabs in the DFT code, with no zero-point terms. A learned potential proposed the structures, r²SCAN+rVV10 converged them, and any other method is a single point on those. This sort of step hasn't been checked against measurements. Where 17 of our saddles' energies from the gas were set against experiments, mostly for small molecules on silicon and metals, r²SCAN+rVV10 was off by 0.38 eV on average (70% of their mean size), and too low in 16. On the same structures the error was 0.30 eV (55%) in rev-vdW-DF2, 0.28 eV (51%) in RPBE. RPBE has no dispersion term, so can put a state that dispersion binds, as it does a large adsorbed molecule, far too high. The methods' agreement is therefore also counted without it. A value “on a cluster” is a hybrid's on the slab, corrected to the named method on a cluster that is cut from it, and so isn't independent of that hybrid's."], "members": [{"member": "Al (monomer)", "r²SCAN+rVV10": -0.49, "CCSD(T) on a cluster": -0.54, "HSE06-D3(BJ)": -0.61, "rev-vdW-DF2": -0.47, "RPBE": 0.22, "ωB97M-V": -0.54}, {"member": "Ga", "r²SCAN+rVV10": -0.44, "CCSD(T) on a cluster": -0.49, "HSE06-D3(BJ)": -0.55, "rev-vdW-DF2": -0.42, "RPBE": 0.28, "ωB97M-V": -0.48}, {"member": "In", "r²SCAN+rVV10": -0.48, "CCSD(T) on a cluster": -0.54, "HSE06-D3(BJ)": -0.6, "rev-vdW-DF2": -0.44, "RPBE": 0.27, "ωB97M-V": -0.52}], "agreement": {"margin": 0.03, "all methods but CCSD(T) on a cluster and RPBE": {"on_each_member's_sign": {"agree": 3, "disagree": 0}, "on_each_pair's_order": {"agree": 1, "disagree": 0, "too_close_to_tell": 2}}, "all methods": {"on_each_member's_sign": {"agree": 0, "disagree": 3}, "on_each_pair's_order": {"agree": 1, "disagree": 0, "too_close_to_tell": 2}}, "HSE06-D3(BJ) against r²SCAN+rVV10": {"on_each_member's_sign": {"agree": 3, "disagree": 0}, "on_each_pair's_order": {"agree": 2, "disagree": 0, "too_close_to_tell": 1}, "mean_difference": -0.117, "mean_absolute_difference_as_percent_of_the_mean_size": 24.8, "mean_absolute_difference_in_changes_between_members_as_percent_of_their_mean_size": 20.0}, "rev-vdW-DF2 against r²SCAN+rVV10": {"on_each_member's_sign": {"agree": 3, "disagree": 0}, "on_each_pair's_order": {"agree": 1, "disagree": 0, "too_close_to_tell": 2}, "mean_difference": 0.0267, "mean_absolute_difference_as_percent_of_the_mean_size": 5.7, "mean_absolute_difference_in_changes_between_members_as_percent_of_their_mean_size": 40.0}, "ωB97M-V against r²SCAN+rVV10": {"on_each_member's_sign": {"agree": 3, "disagree": 0}, "on_each_pair's_order": {"agree": 2, "disagree": 0, "too_close_to_tell": 1}, "mean_difference": -0.0433, "mean_absolute_difference_as_percent_of_the_mean_size": 9.2, "mean_absolute_difference_in_changes_between_members_as_percent_of_their_mean_size": 20.0}, "CCSD(T) on a cluster against r²SCAN+rVV10": {"on_each_member's_sign": {"agree": 3, "disagree": 0}, "on_each_pair's_order": {"agree": 2, "disagree": 0, "too_close_to_tell": 1}, "mean_difference": -0.0533, "mean_absolute_difference_as_percent_of_the_mean_size": 11.3, "mean_absolute_difference_in_changes_between_members_as_percent_of_their_mean_size": 20.0}, "RPBE against r²SCAN+rVV10": {"on_each_member's_sign": {"agree": 0, "disagree": 3}, "on_each_pair's_order": {"agree": 1, "disagree": 0, "too_close_to_tell": 2}, "mean_difference": 0.727, "mean_absolute_difference_as_percent_of_the_mean_size": 154.6, "mean_absolute_difference_in_changes_between_members_as_percent_of_their_mean_size": 80.0}}}, {"quantity": "the reaction energy, in eV", "methods_and_checks": ["Plane-wave PAW DFT on slabs in the DFT code, with no zero-point terms. A learned potential proposed the structures, r²SCAN+rVV10 converged them, and any other method is a single point on those. This sort of step hasn't been checked against measurements. Where 17 of our saddles' energies from the gas were set against experiments, mostly for small molecules on silicon and metals, r²SCAN+rVV10 was off by 0.38 eV on average (70% of their mean size), and too low in 16. On the same structures the error was 0.30 eV (55%) in rev-vdW-DF2, 0.28 eV (51%) in RPBE. RPBE has no dispersion term, so can put a state that dispersion binds, as it does a large adsorbed molecule, far too high. The methods' agreement is therefore also counted without it. A value “on a cluster” is a hybrid's on the slab, corrected to the named method on a cluster that is cut from it, and so isn't independent of that hybrid's."], "members": [{"member": "Al (monomer)", "r²SCAN+rVV10": -0.7, "CCSD(T) on a cluster": -0.73, "HSE06-D3(BJ)": -0.87, "rev-vdW-DF2": -0.73, "RPBE": -0.44, "ωB97M-V": -0.64}, {"member": "Ga", "r²SCAN+rVV10": -0.93, "CCSD(T) on a cluster": -0.92, "HSE06-D3(BJ)": -1.07, "rev-vdW-DF2": -0.94, "RPBE": -0.63, "ωB97M-V": -0.88}, {"member": "In", "r²SCAN+rVV10": -1.22, "CCSD(T) on a cluster": -1.21, "HSE06-D3(BJ)": -1.39, "rev-vdW-DF2": -1.2, "RPBE": -0.88, "ωB97M-V": -1.17}], "agreement": {"margin": 0.03, "all methods but CCSD(T) on a cluster and RPBE": {"on_each_member's_sign": {"agree": 3, "disagree": 0}, "on_each_pair's_order": {"agree": 3, "disagree": 0}}, "all methods": {"on_each_member's_sign": {"agree": 3, "disagree": 0}, "on_each_pair's_order": {"agree": 3, "disagree": 0}}, "HSE06-D3(BJ) against r²SCAN+rVV10": {"on_each_member's_sign": {"agree": 3, "disagree": 0}, "on_each_pair's_order": {"agree": 3, "disagree": 0}, "mean_difference": -0.16, "mean_absolute_difference_as_percent_of_the_mean_size": 16.8, "mean_absolute_difference_in_changes_between_members_as_percent_of_their_mean_size": 5.8}, "rev-vdW-DF2 against r²SCAN+rVV10": {"on_each_member's_sign": {"agree": 3, "disagree": 0}, "on_each_pair's_order": {"agree": 3, "disagree": 0}, "mean_difference": -0.00667, "mean_absolute_difference_as_percent_of_the_mean_size": 2.1, "mean_absolute_difference_in_changes_between_members_as_percent_of_their_mean_size": 9.6}, "ωB97M-V against r²SCAN+rVV10": {"on_each_member's_sign": {"agree": 3, "disagree": 0}, "on_each_pair's_order": {"agree": 3, "disagree": 0}, "mean_difference": 0.0533, "mean_absolute_difference_as_percent_of_the_mean_size": 5.6, "mean_absolute_difference_in_changes_between_members_as_percent_of_their_mean_size": 1.9}, "CCSD(T) on a cluster against r²SCAN+rVV10": {"on_each_member's_sign": {"agree": 3, "disagree": 0}, "on_each_pair's_order": {"agree": 3, "disagree": 0}, "mean_difference": -0.00333, "mean_absolute_difference_as_percent_of_the_mean_size": 1.8, "mean_absolute_difference_in_changes_between_members_as_percent_of_their_mean_size": 7.7}, "RPBE against r²SCAN+rVV10": {"on_each_member's_sign": {"agree": 3, "disagree": 0}, "on_each_pair's_order": {"agree": 3, "disagree": 0}, "mean_difference": 0.3, "mean_absolute_difference_as_percent_of_the_mean_size": 31.6, "mean_absolute_difference_in_changes_between_members_as_percent_of_their_mean_size": 15.4}}}]}